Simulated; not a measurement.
{"formula": "LaSe2F", "space_group": "P-1", "property": "relaxed structure and formation energy", "method": {"name": "r²SCAN", "program": "dft", "known_error": "On compounds other than oxides and halides in our tests, it missed measured formation enthalpies by 0.06 eV per atom and volumes by 1.6% on average. Its competing phases and elements may have used any of our builds. Put on one zero, their energies agreed within 0.13 meV per atom in nine of ten, but about one magnetic run in fifty ended in another state."}, "notes": ["A learned potential took the relaxation's first steps, and DFT finished it. No distortion of lower symmetry was looked for, except any that an order of spins or orbitals brings, so the crystal may be unstable against one.", "The hull is built from a list of measured and predicted phases of these elements, in the same method. Most of those were relaxed by a learned potential and then loosely by DFT, which in a few left the potential's cell as it was.", "A label such as Se1 counts that element's sites, in the structure's order.", "The formation energy is relative to double hcp La, trigonal Se and F₂ molecules.", "Our list of phases has no other structure of this formula, so none was compared.", "The gap in r²SCAN is typically 20 to 30% too narrow, by our tests."], "values": {"formation_energy_eV_per_atom": -2.452, "energy_above_hull_meV_per_atom": 67, "cohesive_energy_eV_per_atom": 4.92, "band_gap_eV": 1.15, "gap_is_direct": false, "least_direct_gap_eV": 1.22, "density_g_per_cm3": 5.48, "volume_Å3_per_atom": 23.93, "magnetic_order": "none", "dimensions_of_bonding": 3, "is_polar": false, "nearest_neighbours_Å": {"La–F": 2.39, "Se–Se": 2.4}, "neighbours": {"La": "3 F (1 at 2.39, 1 at 2.46 and 1 at 2.47 Å) and 6 Se at 3.14 to 3.21 Å", "Se1": "1 Se at 2.42 Å and 3 La (1 at 3.16, 1 at 3.19 and 1 at 3.20 Å)", "Se2": "1 Se at 2.40 Å and 3 La (1 at 3.14, 1 at 3.17 and 1 at 3.21 Å)", "F": "3 La (1 at 2.39, 1 at 2.46 and 1 at 2.47 Å)"}, "lowest_mixture_of_other_formulas": [{"formula": "La2SeF4", "space_group": "R-3m", "share_of_atoms": 0.438, "formation_energy_eV_per_atom": -4.026, "structure_is_by_analogy": true}, {"formula": "LaSe2", "space_group": "P2_1/c", "share_of_atoms": 0.375, "formation_energy_eV_per_atom": -2.02, "structure_is_from": "the Materials Project"}, {"formula": "Se", "share_of_atoms": 0.188}], "energy_above_that_mixture_meV_per_atom": 67}, "structure": {"cell": {"a": 4.219, "b": 5.843, "c": 8.449, "alpha": 94.98, "beta": 97.52, "gamma": 110.47}, "sites": [["La", "2i", 0.2049, 0.0214, 0.2928], ["Se", "2i", 0.0732, 0.5409, 0.6457], ["Se", "2i", 0.4815, 0.1938, 0.9745], ["F", "2i", 0.315, 0.085, 0.5815]], "relaxed_in": "r²SCAN", "before_relaxation": {"source": "a calculated one from the Alexandria database", "space_group": "P-1", "cell": {"a": 4.236, "b": 5.877, "c": 8.456, "alpha": 95.44, "beta": 97.53, "gamma": 110.41}, "sites": [["La", "2i", 0.2049, 0.0201, 0.2925], ["Se", "2i", 0.0766, 0.5439, 0.6478], ["Se", "2i", 0.4809, 0.1948, 0.9767], ["F", "2i", 0.3164, 0.0873, 0.5828]]}}, "notes_on_the_results": {"notes": ["Through its 6 Se and 3 F, La shares faces with 2 La, edges with 4 La, and corners with 4 La.", "No moments survive from a start with parallel spins.", "The band gap is indirect, from the zone-boundary point k = (0, 0.5, −0.5) to the zone-boundary point k = (0.5, −0.5, 0). The least direct gap lies at the zone-boundary point k = (0, 0.5, −0.5). Here k is in the reciprocal axes of the conventional cell."]}, "run_times": {"relaxation_and_ground_state": ["The learned potential PET-MAD, first guess at the structure, which DFT may not use (8 atoms): 14 s on 4 vCPUs (AMD EPYC).", "r²SCAN single point (8 atoms, 60 k-points, spin-polarised): 17 s on 4 vCPUs (AMD EPYC).", "r²SCAN single point (8 atoms, 216 k-points): 12 s on 16 vCPUs (AMD EPYC).", "r²SCAN relaxation (8 atoms, 60 k-points, 6 steps): 9 s on 16 vCPUs (AMD EPYC).", "r²SCAN single point with band energies (8 atoms, 56 k-points, bands at 187 k-points): 9 s on 16 vCPUs (AMD EPYC).", "r²SCAN single point with band energies, 2 runs (8 atoms, 56 k-points): 11 s (bands at 15 k-points) and 15 s (bands at 59 k-points) on 4 vCPUs (AMD EPYC).", "Together these used 12 vCPU-minutes."]}}